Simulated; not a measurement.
{"formula": "V6AlSn", "space_group": "Pm-3", "property": "magnetocrystalline anisotropy and orbital moments", "method": {"name": "r²SCAN with spin–orbit coupling, in the projected form, by second variation, summed by tetrahedra, without the spins' canting", "program": "dft", "known_error": "On 20 ferromagnetic metals in our tests, given their measured structures and orders, it had the measured easy direction for 16 and the anisotropy constant within a factor of two for 10, but another order can reverse its sign. r²SCAN has no unique form for spins that can tilt. On 60 random magnets with small cells, in the DFT code but with smearing, older PAW data and coarser k-meshes, the spin–orbit part in its multicollinear form, which we trust less, differed from the projected form's by a median of 21%, and had the other sign for 6."}, "notes": ["The anisotropy is for 0 K, and includes the dipolar energy. We haven't tested the orbital moments against measurements.", "The remaining notes are on the crystal's structure and ground state.", "r²SCAN can give a metal moments that are too large, or that the real one lacks, and can choose the wrong order."], "caution": "The crystal's structure or ground state is in some doubt; see the notes after the results.", "structure": {"cell": {"a": 4.94}, "sites": [["V", "6f", 0.2429, 0, 0.5], ["Al", "1a", 0, 0, 0], ["Sn", "1b", 0.5, 0.5, 0.5]], "relaxed_in": "r²SCAN", "starting_structure": "a calculated one from the Materials Project"}, "values": {"anisotropy_constant_MJ_per_m3": -0.091, "anisotropy_energy_meV_per_magnetic_atom": -0.011, "easy_plane_at_right_angles_to": "[111]", "direction_is_clear_of_the_k_point_error": true, "orbital_moments_μB": {"spins along [111]": {"V": -0.019}, "spins along [2 −1 −1]": {"V": -0.021}}}, "ground_state": {"method": "r²SCAN", "program": "dft", "energy_above_hull_meV_per_atom": 59, "magnetic_order": "antiferromagnetic"}, "notes_on_the_results": {"notes": ["In the calculated order, spins are opposed in all of the V–V pairs at 2.40 Å and in all at 2.54 Å. The real crystal's pattern can be another.", "Spin–orbit coupling is added to the collinear state by second variation. In r²SCAN the spin moments within atomic spheres are V ±1.33 μB.", "The spins lie in the plane at right angles to [111]. Along [111] they cost 0.0114 meV per magnetic atom more, so K = −0.091 MJ/m³, to within about 0.036 from the k-points and how they are summed. The order has less symmetry than the crystal, and these directions are for one of its domains.", "In meV per magnetic atom, the energy along [2 −1 −1] less that along [111] is made of −0.0185 from spin–orbit coupling in second variation with smearing, −0.0005 from removing the smearing and +0.0076 from the dipolar fields between the atoms (without a sample's shape). Half the change in each element's spin–orbit energy is V −0.0255, Al −0.0002, Sn +0.0074. That splits what two elements cause together equally between them, and would add up to the first part if second order were exact.", "Orbital moments are means over a site's atoms, projected on orthogonalised (Löwdin) atomic orbitals, in second variation, and positive where parallel to the atom's spin.", "The dipolar part is summed over the spin density of the run without spin–orbit coupling. It leaves out each atom's field on itself, taking an atom to be all the points that lie nearest to it.", "In its projected form, r²SCAN sees the spin density only along the direction that is being tested, so a tilt of the spins away from that direction has no exchange field. Symmetry lets the spins cant when they lie along some of these directions. The projected form leaves out the energy of that canting, which can exceed the whole anisotropy, and reverse its sign.", "The finest k-mesh has 3,456 points. The directions' energies are summed on it by tetrahedra, which have no smearing but converge more slowly with the k-mesh. The density, the spin and orbital moments and the elements' shares have a Gaussian smearing of 0.1 eV. The PAW data and the cutoff, of 429 eV, are the defaults of the DFT code.", "The remaining notes are on the crystal's structure and ground state.", "In its magnetic order, a distortion strains the crystal by up to 0.6% and shifts atoms by up to 0.05 Å, which is averaged out in the structure that is given."]}, "run_times": {"this_property": ["r²SCAN single point (8 atoms, 432 k-points, spin-polarised): 85 s on 4 vCPUs (Intel Xeon).", "NumPy and SciPy, dipolar sum over the spin density: 7 s on 4 vCPUs (Intel Xeon).", "r²SCAN single point with force-theorem magnetic anisotropy, continued from the converged state (8 atoms, 432 k-points, 3,456-point k-mesh for the non-self-consistent bands, spin-polarised): 16 min on 4 vCPUs (Intel Xeon).", "Together these used 69 vCPU-minutes."]}}